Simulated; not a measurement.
{"subject": "A step of wet etching: the Si–N bond of Si(NHSiH₃)₂(NH₂)–NHSiH₃, attacked in water by H₂F₃⁻, with 3 further water molecules", "context": "The cluster is a free molecule that stands for one site of silicon nitride, with no lattice to hold it. The etchant is met in concentrated HF. Clusters and etchants are crossed systematically, so this needn't be a workable etch, and one step's rate isn't a film's etch rate.", "cluster_smiles": "N[Si:1](N[SiH3])(N[SiH3])[NH:2][SiH3]", "etchant_smiles": "[F-:3].F.F", "numbered_atoms": "1 is the centre, 2 leaves it, and 3 or an atom like it attacks. Protons on N, O, S and halogens are free to move, so the names are of the starting forms.", "total_charge": -1, "method": {"search": "A learned potential (OrbMol-v2), with a correction for the solvent that we fitted to DFT, searched at random for the complexes, intermediates and saddles, with protons passing directly or by way of the other molecules. It kept only paths on which the named etchant breaks the named bond, though a water may bind the centre too, and which leave the cluster's other bonds whole. So an attack by another of the molecules, on another bond or on a capping group may be faster. Most of that search ran on a quicker network that we taught to copy the potential, which then refined the lowest. All structures are closed shells, so no path by way of radicals, or of the solid's own electrons and holes, was searched.", "structures_and_vibrations": "B3LYP-D4 in PySCF, in a C-PCM continuum of water with SMD's radii (but at least 2 Å for metals), then converged the lowest candidates, followed each saddle downhill to both its ends by relaxations in short steps, and gave the vibrations, by differences of its forces. Its basis is def2-SVP on H to F, and def2-TZVP on heavier atoms without the main groups' f functions, with diffuse functions on N, chalcogens and halogens. Every structure, vibration and energy here is from DFT or beyond. ", "energies": "Final energies are single points by PySCF, in the def2-TZVPD basis with density fitting, in SMD's continuum of water at 25 °C, with SMD18's radii for Br and I and at least 2 Å for each metal. Elements past Kr have def2's scalar-relativistic core potentials, and there is no other relativity, no spin–orbit coupling and no counterpoise correction. The second continuum is C-PCM, with 1.2 times the van der Waals radii (1.32 Å for H, and at least 2.4 Å for metals) and no surface tensions. The values in a vacuum are on the same structures. There most ions with two or more negative charges don't bind their last electrons, which only the basis holds in. CCSD(T) is a composite estimate of its basis limit in a vacuum, with ωB97M-V's solvation energy added: Hartree–Fock in quadruple zeta, MP2's correlation extrapolated from triple and quadruple zeta (both by PySCF), and Psi4's DLPNO-CCSD(T) less its local MP2 in triple zeta, with its normal cut-offs, but for a tight one on pairs and looser ones on triples. The bases are jun-cc-pV(n+d)Z for H, B to F and Al to Cl, cc-pwCVnZ for the d block, and aug-cc-pwCVnZ less its highest diffuse shell for the heavier p block, with core potentials from Cu on. The d block's outer cores and the heavier p block's d shells are correlated, and other cores are frozen. On 14 small reactions of ours, the local approximation was 0.014 eV (0.6% of their mean size) from canonical CCSD(T) on average, and at most 0.04 eV (3%), and bound every complex a little too weakly.", "charges_and_bond_orders": "Charges, Wiberg's bond orders (both in intrinsic atomic orbitals) and frontier levels are ωB97M-V's in SMD. Atoms are numbered by their lines in that point's own structure, and angles are in degrees.", "free_energies": "A free energy adds to each method's energy the zero-point and thermal terms of a rigid rotor and harmonic oscillator, with Grimme's free-rotor entropy for soft modes, at 1 mol/L. Each state is the lowest arrangement that was found for it, with no symmetry number or entropy of conformers, so values are for one bond. Changes of conformer and of hydrogen bonds, the moves of protons away from an intermediate's centre or within the reactants' and products' complexes, and a metal's uptake of water are all taken to be fast.", "barriers_and_rates": "The barrier is the largest rise in free energy along the path, from the separate reactants, their complex, or any intermediate that is reached before that rise's top. B3LYP-D4, with estimated thermal terms, judges which minima off the path are so reached. But where such a minimum seemed deep enough to raise the barrier, and its way in lay within about 30 kJ/mol of that top, ωB97M-V at 25 °C settles it for all methods. Every method's barrier is along the path that is lowest by ωB97M-V, which needn't be its own lowest. Rates are Eyring's, with no tunnelling or recrossing. The continuum is that of pure water at 25 °C at every temperature, which is a rough stand-in for a hot or concentrated bath, and its own entropy is counted in the energy. Bringing molecules together costs a gas's entropy here, so a barrier from the separate reactants probably grows too fast with temperature, by roughly 15 kJ/mol in 100 K, and these rates give no reliable activation energy."}, "known_errors": "These calculations missed their check against measurements, in every method. On 31 measured rates of molecules in water, ωB97M-V's barriers are 13 kJ/mol (17%) off on average, which is over a hundredfold in rate. It orders 49 of 53 clearly different pairs of molecules' rates rightly, but its differences are about as far off as the measured ones are large. Against 19 etch rates of Si, Ge and their compounds, each taken as one site's barrier, it's 27 kJ/mol (30%) off, and orders only 16 of 21 clear pairs rightly, so it doesn't predict selectivities. Its 22 activation energies are 30 kJ/mol (51%) too low on average. No molecule tested an oxidation, fluoride's attack on Si, or any bond of Si or Ge but Si–O, and nothing tested HfO₂, ZrO₂, a low-k film or any III–V compound but AlN. For Si–N bonds, ωB97M-V's barriers are 38 kJ/mol (40%) too low on average against six etch rates of silicon nitride, and they wrongly make it faster than silica in dilute HF. In our own tests, three new searches in place of the one, with an earlier and less thorough way of following them up, moved 102 barriers by 4 kJ/mol (6%) on average, 13 of them by over 10, and by at most 26. Converging and vibrating the structures again in a triple-zeta basis on every atom moved 21 smaller cases' barriers by 1.2 kJ/mol (1.4%) on average, and by at most 4. The forces leave out the grid's response. Adding it, on a finer grid, moved 34 structures' free energies by 0.3 kJ/mol on average (0.4% of a typical barrier), and by at most 3.", "separate_reactants": {"about": "The zero of every level is the cluster alone at 1 mol/L, and the etchant together with its waters at 1 mol/L, each in the continuum.", "cluster": {"centre": "Si2", "centre's_charge": 1.76, "centre's_neighbours": [{"atoms": "Si2–N7", "group": "NH(Si), which leaves", "length_ang": 1.724, "bond_order": 0.75, "charge": -1.2, "hydrogen_bonds_accepted": 0}, {"atoms": "Si2–N1", "group": "NH₂", "length_ang": 1.716, "bond_order": 0.82, "charge": -1.05, "hydrogen_bonds_accepted": 0, "angle_from_the_leaving_atom": 110}, {"atoms": "Si2–N3", "group": "NH(Si)", "length_ang": 1.729, "bond_order": 0.73, "charge": -1.2, "hydrogen_bonds_accepted": 0, "angle_from_the_leaving_atom": 106}, {"atoms": "Si2–N5", "group": "NH(Si)", "length_ang": 1.72, "bond_order": 0.76, "charge": -1.19, "hydrogen_bonds_accepted": 0, "angle_from_the_leaving_atom": 109}], "highest_filled_eV": -9.426, "lowest_empty_eV": 0.859}, "etchant_with_its_waters": {"molecules": "HF₂⁻ + HF + 3 H₂O", "highest_filled_eV": -11.493}}, "mechanism": "associative: the centre takes a new group, and the bond breaks afterwards", "lowest_path_found": [{"point": "the reactants' complex", "molecules": "Si₄H₁₅N₄⁺ + HF₂⁻ + F⁻ + 3 H₂O", "free_energy_at_25_C_kJ_per_mol": {"ωB97M-V": -6.7, "PBE0-D3(BJ)": -7.7, "r²SCAN-D4": -12.6, "LC-ωPBE-D3(BJ)": -6.7, "ωB97M-V in C-PCM": 12.2}, "energy_without_thermal_terms_by_ωB97M-V_kJ_per_mol": -68.3, "centre": "Si2", "centre's_charge": 1.76, "centre's_neighbours": [{"atoms": "Si2–N7", "group": "NH(Si), which leaves", "length_ang": 1.696, "bond_order": 0.83, "charge": -1.19, "hydrogen_bonds_accepted": 0}, {"atoms": "Si2–N1", "group": "NH₃", "length_ang": 1.829, "bond_order": 0.57, "charge": -0.81, "hydrogen_bonds_accepted": 0, "angle_from_the_leaving_atom": 105}, {"atoms": "Si2–N3", "group": "NH(Si)", "length_ang": 1.697, "bond_order": 0.82, "charge": -1.2, "hydrogen_bonds_accepted": 0, "angle_from_the_leaving_atom": 112}, {"atoms": "Si2–N5", "group": "NH(Si)", "length_ang": 1.706, "bond_order": 0.81, "charge": -1.19, "hydrogen_bonds_accepted": 0, "angle_from_the_leaving_atom": 113}], "imaginary_modes_counted_as_real_per_cm": ["9i"]}, {"point": "saddle 1", "what": "Between the two ends of its descents, Si2–F10 forms.", "unstable_mode_per_cm": "79i", "that_mode_mostly_changes": ["Si2–F10"], "free_energy_at_25_C_kJ_per_mol": {"ωB97M-V": 22.5, "PBE0-D3(BJ)": 30.5, "r²SCAN-D4": 17.6, "LC-ωPBE-D3(BJ)": 29.7, "ωB97M-V in C-PCM": 36.3}, "energy_without_thermal_terms_by_ωB97M-V_kJ_per_mol": -56.4, "centre": "Si2", "centre's_charge": 1.75, "centre's_neighbours": [{"atoms": "Si2–N7", "group": "NH(Si), which leaves", "length_ang": 1.741, "bond_order": 0.74, "charge": -1.19, "hydrogen_bonds_accepted": 0}, {"atoms": "Si2–N1", "group": "NH₃", "length_ang": 1.844, "bond_order": 0.56, "charge": -0.79, "hydrogen_bonds_accepted": 0, "angle_from_the_leaving_atom": 99}, {"atoms": "Si2–N3", "group": "NH(Si)", "length_ang": 1.705, "bond_order": 0.83, "charge": -1.16, "hydrogen_bonds_accepted": 0, "angle_from_the_leaving_atom": 106}, {"atoms": "Si2–N5", "group": "NH(Si)", "length_ang": 1.707, "bond_order": 0.81, "charge": -1.18, "hydrogen_bonds_accepted": 0, "angle_from_the_leaving_atom": 103}, {"atoms": "Si2–F10", "group": "F", "length_ang": 2.395, "bond_order": 0.13, "charge": -0.66, "hydrogen_bonds_accepted": 2, "angle_from_the_leaving_atom": 177}]}, {"point": "intermediate 1", "what": "an adduct", "molecules": "Si₄H₁₅N₄F + HF₂⁻ + 3 H₂O", "free_energy_at_25_C_kJ_per_mol": {"ωB97M-V": -45.7, "PBE0-D3(BJ)": -34.3, "r²SCAN-D4": -49.9, "LC-ωPBE-D3(BJ)": -37.3, "ωB97M-V in C-PCM": -27.1}, "energy_without_thermal_terms_by_ωB97M-V_kJ_per_mol": -133.9, "centre": "Si2", "centre's_charge": 1.73, "centre's_neighbours": [{"atoms": "Si2–N7", "group": "NH(Si), which leaves", "length_ang": 1.758, "bond_order": 0.72, "charge": -1.16, "hydrogen_bonds_accepted": 1}, {"atoms": "Si2–N1", "group": "NH₃", "length_ang": 1.979, "bond_order": 0.45, "charge": -0.77, "hydrogen_bonds_accepted": 0, "angle_from_the_leaving_atom": 90}, {"atoms": "Si2–N3", "group": "NH(Si)", "length_ang": 1.753, "bond_order": 0.73, "charge": -1.16, "hydrogen_bonds_accepted": 1, "angle_from_the_leaving_atom": 121}, {"atoms": "Si2–N5", "group": "NH(Si)", "length_ang": 1.733, "bond_order": 0.76, "charge": -1.18, "hydrogen_bonds_accepted": 0, "angle_from_the_leaving_atom": 119}, {"atoms": "Si2–F9", "group": "F", "length_ang": 1.749, "bond_order": 0.43, "charge": -0.61, "hydrogen_bonds_accepted": 0, "angle_from_the_leaving_atom": 90}]}, {"point": "saddle 2", "what": "Between the two ends of its descents, H21 moves from O14 to N5 and H36 moves from F9 to O14.", "unstable_mode_per_cm": "848i", "that_mode_mostly_changes": ["N5–H21", "O14–H21"], "free_energy_at_25_C_kJ_per_mol": {"ωB97M-V": -7.4, "PBE0-D3(BJ)": -5.1, "r²SCAN-D4": -24.7, "LC-ωPBE-D3(BJ)": -6.1, "ωB97M-V in C-PCM": 15.8}, "energy_without_thermal_terms_by_ωB97M-V_kJ_per_mol": -95.0, "centre": "Si2", "centre's_charge": 1.74, "centre's_neighbours": [{"atoms": "Si2–N7", "group": "NH(Si), which leaves", "length_ang": 1.742, "bond_order": 0.76, "charge": -1.16, "hydrogen_bonds_accepted": 1}, {"atoms": "Si2–N1", "group": "NH₃", "length_ang": 1.965, "bond_order": 0.47, "charge": -0.78, "hydrogen_bonds_accepted": 0, "angle_from_the_leaving_atom": 91}, {"atoms": "Si2–N3", "group": "NH(Si)", "length_ang": 1.73, "bond_order": 0.78, "charge": -1.17, "hydrogen_bonds_accepted": 0, "angle_from_the_leaving_atom": 124}, {"atoms": "Si2–N5", "group": "NH(Si)", "length_ang": 1.8, "bond_order": 0.63, "charge": -1.09, "hydrogen_bonds_accepted": 1, "angle_from_the_leaving_atom": 118}, {"atoms": "Si2–F10", "group": "F", "length_ang": 1.745, "bond_order": 0.43, "charge": -0.61, "hydrogen_bonds_accepted": 0, "angle_from_the_leaving_atom": 90}], "other_changing_bonds": [{"atoms": "N5–H21", "length_ang": 1.375, "bond_order": 0.35}, {"atoms": "F9–H36", "length_ang": 1.288, "bond_order": 0.29}, {"atoms": "O14–H21", "length_ang": 1.159, "bond_order": 0.48}, {"atoms": "O14–H36", "length_ang": 1.095, "bond_order": 0.55}]}, {"point": "intermediate 2", "what": "an adduct", "molecules": "Si₄H₁₆N₄F⁺ + 2 F⁻ + 3 H₂O", "free_energy_at_25_C_kJ_per_mol": {"ωB97M-V": -26.8, "PBE0-D3(BJ)": -17.5, "r²SCAN-D4": -34.0, "LC-ωPBE-D3(BJ)": -22.3, "ωB97M-V in C-PCM": -3.6}, "energy_without_thermal_terms_by_ωB97M-V_kJ_per_mol": -125.3, "note": "It's the same molecule as intermediate 3, but for its conformer and any protons away from the centre, with a like group named as the one that leaves. So no saddle need be crossed between them.", "centre": "Si2", "centre's_charge": 1.75, "centre's_neighbours": [{"atoms": "Si2–N7", "group": "NH(Si), which leaves", "length_ang": 1.72, "bond_order": 0.81, "charge": -1.17, "hydrogen_bonds_accepted": 0}, {"atoms": "Si2–N1", "group": "NH₃", "length_ang": 1.954, "bond_order": 0.48, "charge": -0.78, "hydrogen_bonds_accepted": 0, "angle_from_the_leaving_atom": 92}, {"atoms": "Si2–N3", "group": "NH(Si)", "length_ang": 1.733, "bond_order": 0.78, "charge": -1.16, "hydrogen_bonds_accepted": 1, "angle_from_the_leaving_atom": 128}, {"atoms": "Si2–N5", "group": "NH₂(Si)", "length_ang": 1.849, "bond_order": 0.56, "charge": -0.98, "hydrogen_bonds_accepted": 0, "angle_from_the_leaving_atom": 117}, {"atoms": "Si2–F10", "group": "F", "length_ang": 1.737, "bond_order": 0.44, "charge": -0.6, "hydrogen_bonds_accepted": 0, "angle_from_the_leaving_atom": 90}]}, {"point": "intermediate 3", "what": "an adduct", "molecules": "Si₄H₁₆N₄F⁺ + 2 F⁻ + 3 H₂O", "free_energy_at_25_C_kJ_per_mol": {"ωB97M-V": -26.6, "PBE0-D3(BJ)": -18.4, "r²SCAN-D4": -33.8, "LC-ωPBE-D3(BJ)": -22.0, "ωB97M-V in C-PCM": -7.4}, "energy_without_thermal_terms_by_ωB97M-V_kJ_per_mol": -119.7, "note": "It's the same molecule as intermediate 2, but for its conformer and any protons away from the centre, with a like group named as the one that leaves. So no saddle need be crossed between them.", "centre": "Si2", "centre's_charge": 1.76, "centre's_neighbours": [{"atoms": "Si2–N7", "group": "NH₂(Si), which leaves", "length_ang": 1.844, "bond_order": 0.56, "charge": -0.99, "hydrogen_bonds_accepted": 0}, {"atoms": "Si2–N1", "group": "NH₃", "length_ang": 1.948, "bond_order": 0.48, "charge": -0.78, "hydrogen_bonds_accepted": 0, "angle_from_the_leaving_atom": 90}, {"atoms": "Si2–N3", "group": "NH(Si)", "length_ang": 1.724, "bond_order": 0.8, "charge": -1.17, "hydrogen_bonds_accepted": 0, "angle_from_the_leaving_atom": 115}, {"atoms": "Si2–N5", "group": "NH(Si)", "length_ang": 1.725, "bond_order": 0.8, "charge": -1.17, "hydrogen_bonds_accepted": 0, "angle_from_the_leaving_atom": 115}, {"atoms": "Si2–F9", "group": "F", "length_ang": 1.743, "bond_order": 0.44, "charge": -0.61, "hydrogen_bonds_accepted": 0, "angle_from_the_leaving_atom": 89}]}, {"point": "saddle 3", "what": "Between the two ends of its descents, Si2–N7 breaks.", "unstable_mode_per_cm": "73i", "that_mode_mostly_changes": ["Si2–N7"], "free_energy_at_25_C_kJ_per_mol": {"ωB97M-V": -5.8, "PBE0-D3(BJ)": 4.2, "r²SCAN-D4": -11.6, "LC-ωPBE-D3(BJ)": 3.7, "ωB97M-V in C-PCM": 14.1}, "energy_without_thermal_terms_by_ωB97M-V_kJ_per_mol": -87.3, "centre": "Si2", "centre's_charge": 1.84, "centre's_neighbours": [{"atoms": "Si2–N7", "group": "NH₂(Si), which leaves", "length_ang": 2.71, "bond_order": 0.12, "charge": -1.02, "hydrogen_bonds_accepted": 0}, {"atoms": "Si2–N1", "group": "NH₃", "length_ang": 1.803, "bond_order": 0.62, "charge": -0.82, "hydrogen_bonds_accepted": 0, "angle_from_the_leaving_atom": 76}, {"atoms": "Si2–N3", "group": "NH(Si)", "length_ang": 1.696, "bond_order": 0.83, "charge": -1.17, "hydrogen_bonds_accepted": 0, "angle_from_the_leaving_atom": 81}, {"atoms": "Si2–N5", "group": "NH(Si)", "length_ang": 1.692, "bond_order": 0.83, "charge": -1.19, "hydrogen_bonds_accepted": 0, "angle_from_the_leaving_atom": 83}, {"atoms": "Si2–F9", "group": "F", "length_ang": 1.65, "bond_order": 0.57, "charge": -0.6, "hydrogen_bonds_accepted": 0, "angle_from_the_leaving_atom": 171}]}, {"point": "the products' complex", "molecules": "Si₃H₁₁N₃F₂ + SiH₅N + F⁻ + 3 H₂O", "free_energy_at_25_C_kJ_per_mol": {"ωB97M-V": -80.9, "PBE0-D3(BJ)": -66.4, "r²SCAN-D4": -85.3, "LC-ωPBE-D3(BJ)": -69.2, "ωB97M-V in C-PCM": -56.9}, "energy_without_thermal_terms_by_ωB97M-V_kJ_per_mol": -165.5, "centre": "Si2", "centre's_charge": 1.84, "centre's_neighbours": [{"atoms": "Si2–N7", "group": "NH₂(Si), which leaves", "length_ang": 3.976, "bond_order": 0, "charge": -1.01, "hydrogen_bonds_accepted": 1}, {"atoms": "Si2–N1", "group": "NH₃", "length_ang": 1.852, "bond_order": 0.54, "charge": -0.79, "hydrogen_bonds_accepted": 0}, {"atoms": "Si2–N3", "group": "NH(Si)", "length_ang": 1.736, "bond_order": 0.76, "charge": -1.17, "hydrogen_bonds_accepted": 1}, {"atoms": "Si2–N5", "group": "NH(Si)", "length_ang": 1.722, "bond_order": 0.78, "charge": -1.17, "hydrogen_bonds_accepted": 0}, {"atoms": "Si2–F9", "group": "F", "length_ang": 1.736, "bond_order": 0.45, "charge": -0.63, "hydrogen_bonds_accepted": 0}, {"atoms": "Si2–F10", "group": "F", "length_ang": 1.728, "bond_order": 0.47, "charge": -0.63, "hydrogen_bonds_accepted": 1}]}], "net_reaction": {"about": "That bond's reaction with the neutral reagent, between separate molecules in the continuum with no explicit water, each at 1 mol/L but for water, which is pure. Against eight measured equilibria, ωB97M-V's net reactions are 28 kJ/mol (109%) too favourable for the four in which HF replaces a borate's OH, and 6 (47%) off on average for the rest. Against the NBS tables (Wagman et al., J. Phys. Chem. Ref. Data 11, Suppl. 2, 1982), ωB97M-V in SMD hydrates a lone HF 14 kJ/mol (43%) too weakly, and a water 4 kJ/mol (16%) too strongly, which by itself makes the side with HF too high.", "smiles": "F + N[Si](N[SiH3])(N[SiH3])N[SiH3] >> N[SiH3] + N[Si](F)(N[SiH3])N[SiH3]", "free_energy_at_25_C_kJ_per_mol": {"ωB97M-V": -82.4, "PBE0-D3(BJ)": -76.0, "r²SCAN-D4": -86.7, "LC-ωPBE-D3(BJ)": -74.7, "CCSD(T)": -81.3, "ωB97M-V in C-PCM": -83.8}, "energy_without_thermal_terms_by_ωB97M-V_kJ_per_mol": -71.7}, "other_saddles_or_held_points": {"about": "These are the structures' own B3LYP-D4 energies, with no thermal terms, above the reactants' complex. None is on the paths above.", "list": [{"between": ["the products' complex", "an adduct"], "is_a_saddle": true, "energy_kJ_per_mol": -4.4, "changing_bonds_ang": ["Si–N 2.66"]}, {"between": ["intermediate 3", "intermediate 1"], "is_a_saddle": true, "energy_kJ_per_mol": 0.2, "changing_bonds_ang": ["N–H 1.40", "F–H 1.27", "O–H 1.14", "O–H 1.10"]}, {"between": ["intermediate 3", "an adduct"], "is_a_saddle": true, "energy_kJ_per_mol": 20.0, "changing_bonds_ang": ["Si–F 2.46"]}, {"between": ["the products' complex", "an adduct"], "is_a_saddle": true, "energy_kJ_per_mol": 20.4, "changing_bonds_ang": ["Si–N 2.54"]}, {"between": ["intermediate 3", "an adduct"], "is_a_saddle": true, "energy_kJ_per_mol": 20.9, "changing_bonds_ang": ["N–H 1.34", "O–H 1.18"]}]}, "starts_in_the_search": 10420, "series": ["Si(NH₂)–NHSiH₃, with NH₂ or NHSiH₃ on the centre, in which what changes is the number of NHSiH₃ groups on the centre", "Si(NHSiH₃)₂(NH₂)–NHSiH₃ with each etchant"], "structures_ang": {"the separate cluster": ["N -1.683 1.967 0.838", "Si -0.598 0.756 0.290", "N 0.693 1.296 -0.725", "Si 1.184 0.576 -2.216", "N 0.126 0.011 1.661", "Si 1.791 -0.418 1.836", "N -1.451 -0.433 -0.621", "Si -1.485 -2.130 -0.303", "H -1.323 2.717 1.427", "H -2.371 2.342 0.186", "H 1.184 2.150 -0.459", "H 2.419 1.266 -2.667", "H 1.474 -0.873 -2.068", "H 0.166 0.707 -3.294", "H -0.473 -0.176 2.466", "H 2.691 0.764 1.925", "H 2.274 -1.250 0.705", "H 1.926 -1.196 3.094", "H -2.026 -0.116 -1.403", "H -2.265 -2.776 -1.390", "H -2.129 -2.464 0.996", "H -0.123 -2.722 -0.276"], "the reactants' complex": ["N -1.316 -0.368 -0.198", "Si 0.382 -0.848 0.286", "N 0.646 -0.189 1.827", "Si 1.381 -0.944 3.200", "N 0.441 -2.553 0.313", "Si -0.566 -3.711 1.125", "N 1.389 -0.158 -0.892", "Si 2.753 0.873 -0.615", "F -1.618 -1.268 -2.802", "F -1.367 2.286 -0.389", "F 0.210 -0.152 -3.596", "O -3.868 2.809 -0.996", "O -0.115 2.464 -2.751", "O 0.009 2.745 1.786", "H -2.036 -0.697 0.455", "H -1.558 -0.739 -1.143", "H 0.435 0.815 1.933", "H 1.491 0.079 4.267", "H 0.572 -2.084 3.703", "H 2.735 -1.473 2.891", "H 1.168 -2.948 -0.288", "H 0.205 -4.539 2.085", "H -1.602 -2.942 1.855", "H -1.221 -4.625 0.155", "H 1.102 -0.244 -1.875", "H 2.379 2.221 -0.113", "H 3.673 0.270 0.381", "H 3.463 1.035 -1.908", "H -1.399 0.686 -0.256", "H -0.724 -0.728 -3.222", "H -2.919 2.618 -0.777", "H -3.931 2.668 -1.952", "H 0.002 1.541 -3.057", "H -0.557 2.387 -1.873", "H 0.867 3.088 1.496", "H -0.510 2.624 0.946"], "saddle 1": ["N 0.048 -0.301 -1.402", "Si 1.022 0.314 0.038", "N 2.140 -0.840 0.607", "Si 1.940 -2.147 1.731", "N 0.049 1.229 1.103", "Si -0.051 2.954 1.141", "N 1.968 1.522 -0.784", "Si 3.455 2.262 -0.314", "F -2.171 1.176 -1.950", "F -0.335 -1.383 1.047", "F -3.780 -0.234 -2.750", "O -1.001 -3.087 -0.857", "O -3.677 -2.230 -0.914", "O -2.870 -0.847 1.358", "H -0.296 -1.268 -1.280", "H -0.796 0.293 -1.595", "H 3.094 -0.723 0.266", "H 1.338 -1.769 3.030", "H 1.317 -3.384 1.204", "H 3.351 -2.537 2.045", "H -0.563 0.719 1.736", "H 1.227 3.604 1.534", "H -1.079 3.303 2.155", "H -0.457 3.539 -0.162", "H 1.593 1.863 -1.672", "H 4.637 1.689 -1.016", "H 3.651 2.054 1.141", "H 3.427 3.717 -0.612", "H -2.995 0.468 -2.363", "H -0.749 -2.615 -0.028", "H -1.956 -2.870 -0.965", "H -2.961 0.109 1.231", "H -3.487 -1.716 -0.093", "H -3.754 -1.545 -1.615", "H 0.613 -0.297 -2.259", "H -1.894 -1.024 1.266"], "intermediate 1": ["N -0.028 -1.763 0.413", "Si -0.446 -0.022 -0.429", "N -2.151 -0.271 -0.107", "Si -3.436 0.748 -0.668", "N 0.545 0.803 0.729", "Si 0.815 2.500 0.810", "N 0.274 -0.573 -1.935", "Si 0.090 0.227 -3.464", "F -0.825 1.508 -1.187", "F 2.005 -0.696 3.078", "F -0.082 -1.576 3.374", "O -2.142 0.147 2.896", "O 2.986 -1.932 0.827", "O 3.113 -0.178 -1.362", "H 0.983 -1.969 0.394", "H -0.501 -2.550 -0.042", "H -2.452 -1.212 0.143", "H -4.708 0.103 -0.242", "H -3.497 0.915 -2.143", "H -3.385 2.099 -0.057", "H 1.035 0.269 1.446", "H -0.419 3.298 1.038", "H 1.719 2.741 1.969", "H 1.484 3.062 -0.395", "H 0.457 -1.573 -2.024", "H 0.821 1.517 -3.508", "H -1.319 0.480 -3.862", "H 0.688 -0.671 -4.488", "H 3.101 -1.254 0.125", "H 0.982 -1.129 3.247", "H -2.161 0.112 1.918", "H -1.398 -0.448 3.130", "H -0.291 -1.791 1.409", "H 2.727 -1.439 1.633", "H 3.268 0.745 -1.111", "H 2.146 -0.226 -1.554"], "saddle 2": ["N -0.170 1.004 1.472", "Si 0.257 0.590 -0.401", "N 1.924 0.968 -0.134", "Si 3.213 0.770 -1.266", "N -0.279 -1.101 -0.099", "Si -0.698 -2.161 -1.446", "N -0.934 1.729 -0.965", "Si -1.089 2.273 -2.606", "F 1.456 -0.685 3.169", "F 0.631 0.167 -2.052", "F -2.359 -0.728 1.809", "O -3.542 0.225 -0.315", "O -1.028 -1.485 3.951", "O 1.532 -2.170 1.312", "H 0.471 0.526 2.130", "H -0.125 2.005 1.683", "H 2.210 1.296 0.786", "H 3.084 1.623 -2.475", "H 4.464 1.169 -0.566", "H 3.384 -0.634 -1.725", "H 0.728 -1.700 0.621", "H 0.531 -2.653 -2.106", "H -1.413 -3.319 -0.854", "H -1.591 -1.521 -2.438", "H -1.328 2.373 -0.280", "H -2.073 3.388 -2.591", "H 0.173 2.795 -3.191", "H -1.609 1.215 -3.505", "H -1.042 -1.122 0.607", "H -1.116 0.662 1.715", "H -3.167 -0.166 0.519", "H -2.777 0.704 -0.688", "H -1.558 -1.219 3.156", "H -0.113 -1.204 3.730", "H 2.389 -2.105 0.859", "H 1.562 -1.509 2.185"], "intermediate 2": ["N 0.317 1.247 1.266", "Si 0.412 0.486 -0.531", "N 2.138 0.358 -0.441", "Si 3.182 -0.015 -1.782", "N -0.518 -0.972 0.122", "Si -0.546 -2.503 -0.824", "N -0.513 1.781 -1.182", "Si -1.045 1.955 -2.821", "F 0.352 -1.160 2.704", "F 0.437 -0.280 -2.090", "F -2.981 -0.321 0.726", "O -2.486 2.059 1.602", "O -2.281 -1.266 3.156", "O 2.551 -2.012 1.557", "H 0.538 0.539 1.989", "H 0.953 2.041 1.391", "H 2.606 0.844 0.323", "H 2.955 0.847 -2.969", "H 4.571 0.216 -1.307", "H 3.067 -1.430 -2.207", "H -0.183 -1.176 1.098", "H -1.424 -2.327 -1.995", "H 0.827 -2.889 -1.192", "H -1.125 -3.513 0.091", "H -0.813 2.526 -0.556", "H -1.802 3.233 -2.887", "H 0.073 2.035 -3.794", "H -1.952 0.864 -3.260", "H -1.539 -0.679 0.296", "H -0.637 1.594 1.485", "H -2.746 1.151 1.272", "H -2.769 2.081 2.527", "H -2.609 -0.942 2.284", "H -1.299 -1.250 3.056", "H 2.544 -1.375 0.819", "H 1.746 -1.748 2.075"], "intermediate 3": ["N -0.500 0.325 1.660", "Si 0.781 -0.422 0.397", "N 0.481 -2.012 0.992", "Si 1.221 -3.479 0.445", "N 1.972 0.725 0.885", "Si 3.590 0.860 0.282", "N -0.300 0.109 -1.000", "Si 0.235 -0.189 -2.694", "F 1.910 -1.083 -0.754", "F -0.971 2.682 -1.140", "F -2.756 -0.905 -1.041", "O -3.423 1.657 -1.444", "O -0.824 3.233 1.348", "O -3.053 -1.112 1.489", "H -0.169 0.178 2.619", "H -1.438 -0.118 1.615", "H -0.198 -2.133 1.741", "H 0.652 -4.575 1.274", "H 2.696 -3.494 0.622", "H 0.934 -3.790 -0.978", "H 1.733 1.397 1.612", "H 4.406 -0.359 0.508", "H 4.226 1.978 1.029", "H 3.655 1.187 -1.165", "H -1.263 -0.341 -0.925", "H 1.494 0.533 -2.950", "H 0.345 -1.640 -2.933", "H -0.842 0.372 -3.542", "H -3.823 -0.582 1.739", "H -3.233 0.697 -1.312", "H -2.539 2.089 -1.344", "H -0.517 1.149 -0.952", "H 0.021 3.678 1.510", "H -0.862 3.092 0.354", "H -0.635 1.350 1.565", "H -3.006 -1.056 0.488"], "saddle 3": ["N 1.089 -1.465 0.287", "Si -0.670 -1.080 0.370", "N -1.172 -0.054 1.624", "Si -1.870 -0.502 3.152", "N -1.371 -1.056 -1.169", "Si -3.051 -1.167 -1.569", "N 0.457 1.236 -0.470", "Si -0.695 2.230 -1.309", "F -1.164 -2.502 1.047", "F 2.405 -0.460 -1.825", "F 2.507 -0.265 2.124", "O 1.461 2.093 2.337", "O 4.103 0.395 0.065", "O 0.487 -0.882 -3.507", "H 1.572 -1.146 -0.596", "H 1.637 -0.999 1.084", "H -1.016 0.944 1.508", "H -2.074 0.755 3.912", "H -3.176 -1.188 2.992", "H -0.979 -1.401 3.929", "H -0.730 -0.962 -1.973", "H -3.817 -1.196 -0.300", "H -3.357 -2.395 -2.348", "H -3.487 -0.003 -2.381", "H 0.863 1.644 0.380", "H -0.261 3.648 -1.448", "H -1.979 2.235 -0.564", "H -0.906 1.678 -2.666", "H 1.223 0.879 -1.055", "H 1.247 -2.476 0.370", "H 2.199 2.719 2.338", "H 1.888 1.191 2.294", "H 3.568 0.174 0.865", "H 3.532 0.100 -0.683", "H 1.264 -0.696 -2.908", "H 0.271 -0.027 -3.907"], "the products' complex": ["N 0.165 0.486 -0.764", "Si 0.759 -0.574 0.633", "N 2.066 0.042 1.595", "Si 3.712 -0.506 1.521", "N -0.032 -2.096 0.790", "Si 0.359 -3.575 -0.009", "N -2.678 0.045 -1.269", "Si -3.331 -1.458 -0.682", "F 1.906 -1.274 -0.467", "F -0.414 0.209 1.631", "F 0.040 3.257 -0.489", "O -1.064 3.095 -2.858", "O 2.371 2.935 0.705", "O -1.829 2.601 1.258", "H -0.846 0.280 -0.967", "H 0.198 1.512 -0.581", "H 1.787 0.450 2.488", "H 3.856 -1.983 1.600", "H 4.402 -0.043 0.292", "H 4.413 0.082 2.692", "H -0.845 -2.119 1.402", "H -0.645 -4.583 0.425", "H 0.293 -3.480 -1.490", "H 1.705 -4.097 0.343", "H -2.739 0.196 -2.278", "H -2.577 -2.569 -1.307", "H -3.170 -1.479 0.790", "H -4.775 -1.656 -0.992", "H -1.471 1.727 1.498", "H 0.686 0.320 -1.629", "H -0.643 3.164 -1.960", "H 2.300 1.998 0.975", "H 1.508 3.115 0.253", "H -3.016 0.890 -0.802", "H -1.286 2.157 -2.950", "H -1.164 2.930 0.602"]}, "run_times": ["search by a learned potential (OrbMol-v2) plus a model of solvation (36 atoms): 1,293 s on 32 vCPUs (AMD EPYC).", "convergence of saddles, with the descents to their ends, by B3LYP-D4 in C-PCM water, in PySCF, 8 runs (36 atoms): 644 to 3,456 s each on 16 vCPUs (AMD EPYC, Intel Xeon).", "relaxation of the lowest candidates by B3LYP-D4 in C-PCM water, in PySCF, 5 runs (36 atoms): 516 to 935 s each on 16 vCPUs (AMD EPYC, Intel Xeon).", "vibrations by B3LYP-D4 in C-PCM water, in PySCF, 8 runs (36 atoms): 1,492 to 2,553 s each on 32 vCPUs (AMD EPYC, Intel Xeon).", "def2-TZVPD single points in PySCF, in four functionals in SMD water, and in ωB97M-V also in C-PCM and a vacuum, 12 runs (36 atoms): 889 to 1,507 s each on 8 vCPUs (AMD EPYC).", "search by a learned potential (OrbMol-v2) plus a model of solvation, 3 runs (14 to 22 atoms): 206 to 445 s each on 16 vCPUs (AMD EPYC).", "relaxation of the lowest candidates by B3LYP-D4 in C-PCM water, in PySCF, 2 runs (17 to 22 atoms): 163 to 413 s each on 8 vCPUs (AMD EPYC).", "vibrations by B3LYP-D4 in C-PCM water, in PySCF, 2 runs (17 to 22 atoms): 304 to 444 s each on 16 vCPUs (AMD EPYC).", "relaxation of the lowest candidates by B3LYP-D4 in C-PCM water, in PySCF, 3 runs (2 to 14 atoms): 12 to 109 s each on 4 vCPUs (AMD EPYC).", "vibrations by B3LYP-D4 in C-PCM water, in PySCF, 3 runs (2 to 14 atoms): 7 to 177 s each on 4 vCPUs (AMD EPYC).", "search by a learned potential (OrbMol-v2) plus a model of solvation, 2 runs (2 to 7 atoms): 11 to 22 s each on 4 vCPUs (AMD EPYC).", "def2-TZVPD single points in PySCF, in four functionals in SMD water, and in ωB97M-V also in C-PCM and a vacuum, 5 runs (2 to 22 atoms): 11 to 417 s each on 4 vCPUs (AMD EPYC)."]}